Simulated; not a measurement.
{"formula": "SrCuScTe2Se", "space_group": "Cmcm", "property": "electric field gradients and quadrupole couplings", "method": {"name": "r²SCAN+rVV10", "program": "dft", "known_error": "In our tests on 74 crystals, 83 quadrupole couplings of various elements lay typically 10% from the measured ones, and within 25% four times in five, though small ones can be far off."}, "notes": ["The gradients are for atoms at rest. Vzz is the tensor's principal value of largest size. A coupling is the size of eQVzz/h, for the isotope's tabulated quadrupole moment Q (Stone, IAEA, INDC(NDS)-0833, 2021).", "Spin–orbit coupling is left out, which can move the gradients at and beside Te. In our tests it moved some heavy elements' by next to nothing, and Bi's in Bi₂Se₃ by over half.", "The remaining notes are on the crystal's structure and ground state.", "r²SCAN+rVV10 puts Cu's and Ag's filled d levels too high, so such a compound's gap is typically 0.6 to 1.1 eV too narrow, and can close.", "With spin–orbit coupling a gap in r²SCAN+rVV10 is usually too narrow, so it needn't be nearer the real one than the gap without."], "structure": {"cell": {"a": 4.16, "b": 14.126, "c": 10.426}, "sites": [["Sr", "4c", 0, 0.2655, 0.25], ["Cu", "4c", 0, 0.5246, 0.25], ["Sc", "4a", 0, 0, 0], ["Te", "8f", 0, 0.3602, 0.5564], ["Se", "4c", 0, 0.9318, 0.25]], "relaxed_in": "r²SCAN+rVV10", "starting_structure": "a calculated one from the Open Quantum Materials Database"}, "values": {"sites": {"Sr": {"Vzz_1e21_V_per_m2": -0.49, "asymmetry": 0.13, "isotope": "87Sr", "quadrupole_coupling_size_MHz": 3.6, "highest_NQR_line_MHz": 0.598}, "Cu": {"Vzz_1e21_V_per_m2": -0.57, "asymmetry": 0.13, "Vzz_axis": "along a", "isotope": "63Cu", "quadrupole_coupling_size_MHz": 3.06, "highest_NQR_line_MHz": 1.53}, "Sc": {"Vzz_1e21_V_per_m2": -0.58, "asymmetry": 0.78, "isotope": "45Sc", "quadrupole_coupling_size_MHz": 3.09, "highest_NQR_line_MHz": 0.619}, "Te": {"Vzz_1e21_V_per_m2": 8.42, "asymmetry": 0.19}, "Se": {"Vzz_1e21_V_per_m2": 6.19, "asymmetry": 0.33}}}, "ground_state": {"method": "r²SCAN+rVV10", "program": "dft", "energy_above_hull_meV_per_atom": 16, "magnetic_order": "none"}, "notes_on_the_results": {"notes": ["By Löwdin's projections, Cu's d orbitals hold 9.81 electrons, and dxy + dx²−y² − (dxz + dyz)/2 − dz² is 0.00, with z along the axis of Vzz. These counts move charge from anions to cations, so they compare only between sites with like neighbours, and to about 0.03 electron. A positive imbalance makes Vzz more positive, but uneven p orbitals, which aren't counted, often outweigh it."]}, "run_times": {"this_property": ["r²SCAN+rVV10 single point with electric field gradients (12 atoms, 144 k-points): 27 s on 4 vCPUs (AMD EPYC).", "r²SCAN+rVV10 single point (12 atoms, 144 k-points): 50 s on 4 vCPUs (AMD EPYC).", "Together these used 5.1 vCPU-minutes."]}}